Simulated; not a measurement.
{"formula": "MgMnRh4Al2", "space_group": "P4/mmm", "property": "relaxed structure and formation energy", "method": {"name": "r²SCAN", "program": "dft", "known_error": "On magnetic metals in our tests, it missed measured formation enthalpies by 0.08 eV per atom and volumes by 2% on average. Its competing phases and elements may have used any of our builds. Put on one zero, their energies agreed within 0.13 meV per atom in nine of ten, but about one magnetic run in fifty ended in another state."}, "notes": ["A learned potential took the relaxation's first steps, and DFT finished it. No distortion of lower symmetry was looked for, except any that an order of spins or orbitals brings, so the crystal may be unstable against one.", "The hull is built from a list of measured and predicted phases of these elements, in the same method. Most of those were relaxed by a learned potential and then loosely by DFT, which in a few left the potential's cell as it was.", "In our tests the cohesive energies of 22 transition metals missed by 0.4 eV per atom on average, and a compound carries its elements' errors in proportion.", "The states at the Fermi level are averaged over about 0.1 eV.", "A label such as Al1 counts that element's sites, in the structure's order.", "Our list of phases has no other structure of this formula, so none was compared.", "r²SCAN can give a metal moments that are too large, or that the real one lacks, and can choose the wrong order."], "values": {"formation_energy_eV_per_atom": -0.876, "energy_above_hull_meV_per_atom": 0, "cohesive_energy_eV_per_atom": 5.11, "band_gap_eV": 0.0, "states_at_fermi_level_per_eV_per_atom": 0.4, "unenhanced_sommerfeld_coefficient_mJ_per_K2_per_mol_of_atoms": 0.95, "density_g_per_cm3": 8.28, "volume_Å3_per_atom": 13.65, "magnetic_order": "antiferromagnetic", "kind_of_order_is_decided_in_this_method": true, "net_moment_μB_per_formula_unit": 0.0, "dimensions_of_bonding": 3, "is_polar": false, "nearest_neighbours_Å": {"Mn–Rh": 2.6, "Rh–Al": 2.6, "Mg–Rh": 2.62}, "neighbours": {"Mg": "8 Rh at 2.62 Å and 6 Al at 3.01 Å", "Mn": "8 Rh at 2.60 Å and 6 Al at 3.01 Å", "Rh": "2 Mn at 2.60 Å, 4 Al (2 at 2.60 and 2 at 2.62 Å), 2 Mg at 2.62 Å and 6 Rh (1 at 2.97, 4 at 3.01 and 1 at 3.05 Å)", "Al1": "8 Rh at 2.60 Å, 4 Mn at 3.01 Å and 2 Mg at 3.01 Å", "Al2": "8 Rh at 2.62 Å, 4 Mg at 3.01 Å and 2 Mn at 3.01 Å"}, "lowest_mixture_of_other_formulas": [{"formula": "MgRh2Al", "space_group": "Fm-3m", "share_of_atoms": 0.5, "formation_energy_eV_per_atom": -0.892, "structure_is_from": "the Materials Project"}, {"formula": "Rh2MnAl", "space_group": "Fm-3m", "share_of_atoms": 0.5, "formation_energy_eV_per_atom": -0.845, "structure_is_from": "the Materials Project"}], "energy_above_that_mixture_meV_per_atom": -7}, "structure": {"cell": {"a": 4.258, "c": 6.024}, "sites": [["Mg", "1a", 0, 0, 0], ["Mn", "1d", 0.5, 0.5, 0.5], ["Rh", "4i", 0, 0.5, 0.2535], ["Al", "1b", 0, 0, 0.5], ["Al", "1c", 0.5, 0.5, 0]], "relaxed_in": "r²SCAN", "before_relaxation": {"source": "a calculated one from the Open Quantum Materials Database", "space_group": "P4/mmm", "cell": {"a": 4.289, "c": 6.066}, "sites": [["Mg", "1a", 0, 0, 0], ["Mn", "1d", 0.5, 0.5, 0.5], ["Rh", "4i", 0, 0.5, 0.2552], ["Al", "1b", 0, 0, 0.5], ["Al", "1c", 0.5, 0.5, 0]]}}, "notes_on_the_results": {"notes": ["The formation energy is relative to hcp Mg, antiferromagnetic δ-Mn (lower in r²SCAN than its usual form), fcc Rh and fcc Al.", "The relaxed crystal is itself among the listed phases, one from OQMD."]}, "run_times": {"relaxation_and_ground_state": ["The learned potential PET-OMat, first guess at the structure, which DFT may not use (8 atoms): 11 s on 4 vCPUs (AMD EPYC).", "r²SCAN single point, 9 runs (spin-polarised): from 7 s (8 atoms, 96 k-points) to 29 s (16 atoms, 128 k-points, light settings) on 4 vCPUs (AMD EPYC), summing to 2.9 min.", "r²SCAN single point (16 atoms, 384 k-points, spin-polarised): 19 s on 16 vCPUs (AMD EPYC).", "r²SCAN relaxation, 2 runs (spin-polarised): 11 s (8 atoms, 360 k-points, 5 steps) and 20 s (16 atoms, 180 k-points, 6 steps) on 16 vCPUs (AMD EPYC).", "r²SCAN single point with band energies (16 atoms, 384 k-points, bands at 168 k-points, spin-polarised): 35 s on 16 vCPUs (AMD EPYC).", "Together these used 35 vCPU-minutes."]}}